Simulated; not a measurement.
{"formula": "SrAl4O7", "space_group": "C2/c", "property": "elastic stiffness", "method": {"name": "r²SCAN, from the stresses under strains of about 1% with the atoms relaxed, at 0 K", "program": "dft", "known_error": "In our tests of r²SCAN on semiconductors and insulators without moments, the bulk modulus was typically 6% from the measured one (167 crystals), and the shear modulus 4%, mostly too high (57)."}, "notes": ["The constants are the independent ones, in Voigt's notation, with x along a and y in the plane of a and b.", "The first three moduli are a polycrystal's, as Hill's means of Reuss's and Voigt's bounds, and they give the sound speeds and the Debye temperature. The hydrostatic bulk modulus is a single crystal's, in the limit of zero pressure. The minimum conductivity is Cahill's estimate of what vibrations alone would carry in the same solid fully disordered, at high temperature, and isn't the crystal's.", "An elastically stable crystal can still have unstable vibrations.", "The remaining notes are on the crystal's structure and ground state.", "The gap in r²SCAN is typically 20 to 30% too narrow, by our tests."], "values": {"bulk_modulus_GPa": 114, "shear_modulus_GPa": 52.8, "young_modulus_GPa": 137, "poisson_ratio": 0.3, "elastically_stable": true, "elastic_constants_GPa": {"C11": 184, "C12": 71.9, "C13": 73.4, "C22": 203, "C23": 64.4, "C33": 218, "C44": 61.3, "C55": 49.9, "C66": 32.6, "C15": 7.8, "C25": 5.2, "C35": -5.8, "C46": 5.1}, "density_g_per_cm3": 3.25, "hydrostatic_bulk_modulus_GPa": 113, "bulk_modulus_bounds_GPa": [113, 114], "shear_modulus_bounds_GPa": [50.5, 55.1], "universal_anisotropy_index": 0.46, "bulk_over_shear_modulus": 2.15, "young_moduli_along_x_y_z_GPa": [144, 168, 180], "linear_compressibilities_along_x_y_z_per_TPa": [3.27, 2.96, 2.59], "longitudinal_sound_speed_km_per_s": 7.52, "transverse_sound_speed_km_per_s": 4.03, "mean_sound_speed_km_per_s": 4.5, "debye_temperature_K": 568, "minimum_lattice_thermal_conductivity_W_per_m_K": 1.6}, "measured": ["Measured on SrAl4O7 (β, orthorhombic, Cmme): density 4.84 g/cm³ (single crystal, X-ray density, phase prepared at high pressure)."], "structure": {"cell": {"a": 13.058, "b": 9.03, "c": 5.549, "beta": 106.17}, "sites": [["Sr", "4e", 0, 0.1894, 0.25], ["Al", "8f", 0.1214, 0.4402, 0.7654], ["Al", "8f", 0.1686, 0.0867, 0.7941], ["O", "4e", 0, 0.4749, 0.25], ["O", "8f", 0.119, 0.0377, 0.045], ["O", "8f", 0.1249, 0.259, 0.6704], ["O", "8f", 0.1903, 0.445, 0.097]], "relaxed_in": "r²SCAN", "starting_structure": "a measured one from the Crystallography Open Database"}, "ground_state": {"method": "r²SCAN", "program": "dft", "energy_above_hull_meV_per_atom": 12, "magnetic_order": "none"}, "run_times": {"this_property": ["r²SCAN relaxation in a fixed cell for the elastic constants, 9 runs (24 atoms, 60 k-points): from 14 s (4 steps) to 2.1 min (7 steps) on 16 vCPUs, summing to 7.4 min."]}}